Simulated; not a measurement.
{"formula": "Ti4AlSnC2", "space_group": "P-6m2", "property": "Bader charges", "method": {"name": "r²SCAN, with Bader's analysis of the density", "program": "our DFT code", "known_error": "In our tests on over 100 crystals, our DFT code's and VASP's mean charges of an element differed by 0.01 e in the median, and by about 0.3 e at most, in perchlorates, where our DFT code's match a calculation with all the electrons."}, "notes": ["A Bader charge is not an oxidation state: in a salt it's usually smaller, and in an alloy it also counts how the atoms share the space.", "Our own script averages the atoms' charges, and gives any maximum of the density on a bond between two like atoms of a non-metal or metalloid to those atoms.", "Electrons between the atoms, as in an electride, count as an atom's unless the density has a maximum there.", "The values leave out spin–orbit coupling."], "caution": "The crystal's structure or ground state is in some doubt; see the notes after the results.", "values": {"mean_charges_e": {"Ti": 1.47, "Al": -0.83, "Sn": -0.87, "C": -2.09}, "mean_basin_volumes_Å3": {"Ti": 10.0, "Al": 23.0, "Sn": 25.3, "C": 13.4}}, "structure": {"cell": {"a": 3.112, "c": 13.702}, "sites": [["Ti", "2g", 0, 0, 0.329], ["Ti", "2h", "1/3", "2/3", 0.1644], ["Al", "1a", 0, 0, 0], ["Sn", "1d", "1/3", "2/3", 0.5], ["C", "2i", "2/3", "1/3", 0.2472]], "relaxed_in": "r²SCAN", "starting_structure": "a calculated one from the Open Quantum Materials Database"}, "ground_state": {"method": "r²SCAN", "program": "our DFT code", "energy_above_hull_meV_per_atom": 28, "magnetic_order": "none"}, "notes_on_the_results": {"notes": ["The remaining notes are on the crystal's structure and ground state.", "Another structure of this formula, one from our own calculations in space group Pmmn, lies 27 meV per atom below the crystal."]}, "run_times": {"this_property": ["Our DFT code, r²SCAN single point with Bader charges (8 atoms, 1,024 k-points): 24 s on 4 vCPUs (AMD EPYC)."]}}